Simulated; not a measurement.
{"formula": "K2CeUO6", "space_group": "Fm-3m", "property": "refractive index and optical absorption", "method": {"name": "r²SCAN by independent particles, moved to HSE06's gap, without excitons, local fields, phonons or spin–orbit coupling", "program": "dft", "known_error": "In our tests on 54 crystals with direct gaps over 1.2 eV, it missed the refractive index measured below the gap by 3% on average, while Abbe numbers were about a quarter too high, and absorption near the edge was often only half the measured."}, "notes": ["The onsets share the error of HSE06's gap. In our three tests on gaps that end in an empty f level, HSE06 without spin–orbit coupling lay 0 to 1.1 eV above the measured optical gap.", "The remaining notes are on the crystal's structure and ground state.", "Where empty 5f levels set the gap, that in r²SCAN can be far narrower than a hybrid functional's, and we haven't tested it against measurement.", "With spin–orbit coupling a gap in r²SCAN is usually too narrow, so it needn't be nearer the real one than the gap without."], "caution": "Some of these results are doubtful; see the notes after them.", "values": {"refractive_index_at_long_wavelengths": 2.05, "electronic_permittivity": 4.21, "refractive_index_at_589_nm": 2.12, "abbe_number": 19, "onset_of_direct_absorption_at_1_per_μm_eV": 4.08, "onset_above_band_gap_eV": 0.27, "onset_of_direct_absorption_at_10_per_μm_eV": 4.25, "direct_absorption_at_589_nm_per_μm": 0, "efficiency_of_an_ideal_solar_cell_0.5_μm_thick_by_direct_absorption_percent": 0.0}, "structure": {"cell": {"a": 8.646}, "sites": [["K", "8c", 0.25, 0.25, 0.25], ["Ce", "4a", 0, 0, 0], ["U", "4b", 0.5, 0.5, 0.5], ["O", "24e", 0.2594, 0, 0]], "relaxed_in": "r²SCAN", "starting_structure": "a calculated one from the Alexandria database"}, "ground_state": {"method": "r²SCAN", "program": "dft", "energy_above_hull_meV_per_atom": 32, "magnetic_order": "none"}, "notes_on_the_results": {"notes": ["Every transition is moved up by 1.60 eV, which makes the least direct gap 3.81 eV, as in HSE06. That is also its band gap.", "The transition across r²SCAN's least direct gap, at Γ, is forbidden or nearly so: its Kane energy 2|p|²/m is under 0.01 eV. The first transition at that point whose mean Kane energy is 1 eV or more lies 0.40 eV higher.", "Up to 11 eV, the mean ε₂, smoothed by 0.1 eV, has 5 peaks, of which the lowest in energy and the most prominent are 5.3 at 5.3 eV, 6.7 at 6.6 eV, 4.7 at 7.4 eV and 3.2 at 9.7 eV.", "With an empty 5f shell, the real absorption can begin far under HSE06's gap. UO₃'s begins about 1 eV under it (Wei et al., Chem. Sci. 16, 6744, 2025), and uranyl salts absorb from 2.5 eV (Skrodzki et al., Sci. Rep. 8, 11629, 2018), though our HSE06 gives UO₂F₂ a gap of 5.0 eV. If p, d or f levels of uranium form a band edge, spin–orbit coupling mixes them, which can brighten a weak or forbidden transition, though not one that parity forbids. r²SCAN misplaces the f levels of Ce and uranium, so the transitions from or to them are unreliable.", "Spin–orbit coupling, which is left out, narrows the least direct gap by 0.57 eV, and may move the onsets by as much."]}, "run_times": {"this_property": ["HSE06 single point (10 atoms, 4×4×4 k-mesh): 23 s on 16 vCPUs (Intel Xeon).", "r²SCAN single point with independent-particle optics (10 atoms, 5×5×5 k-mesh, 98 bands, k·p interpolation between the k-points): 37 s on 4 vCPUs (Intel Xeon).", "r²SCAN single point with independent-particle optics (10 atoms, 5×5×5 k-mesh, 1 k-point for the optics, 40 empty bands): 15 s on 4 vCPUs (Intel Xeon).", "Together these used 9.6 vCPU-minutes."]}}